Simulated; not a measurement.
{"formula": "TiSbS4", "space_group": "P2/m", "property": "Bader charges", "method": {"name": "r²SCAN+rVV10, with Bader's analysis of the density", "program": "our DFT code", "known_error": "In our tests on over 100 crystals, our DFT code's and VASP's mean charges of an element differed by 0.01 e in the median, and by about 0.3 e at most, in perchlorates, where our DFT code's match a calculation with all the electrons."}, "notes": ["Sites are numbered by element in the order of the structure's list, and are given only where an element's atoms differ by 0.05 e or more.", "A Bader charge is not an oxidation state: in a salt it's usually smaller, and in an alloy it also counts how the atoms share the space.", "Our own script averages the atoms' charges, and gives any maximum of the density on a bond between two like atoms of a non-metal or metalloid to those atoms.", "Electrons between the atoms, as in an electride, count as an atom's unless the density has a maximum there.", "The values leave out spin–orbit coupling."], "values": {"mean_charges_e": {"Ti": 1.86, "Sb": 1.55, "S": -0.85}, "charges_of_unlike_sites_e": {"S1": -0.81, "S2": -0.9}, "mean_basin_volumes_Å3": {"Ti": 9.0, "Sb": 16.1, "S": 26.3}}, "structure": {"cell": {"a": 6.297, "b": 3.556, "c": 5.819, "beta": 90.86}, "sites": [["Ti", "1a", 0, 0, 0], ["Sb", "1e", 0.5, 0.5, 0], ["S", "2m", 0.3152, 0, 0.2483], ["S", "2n", 0.1542, 0.5, 0.762]], "relaxed_in": "r²SCAN+rVV10", "starting_structure": "a calculated one from the Alexandria database"}, "ground_state": {"method": "r²SCAN+rVV10", "program": "our DFT code", "energy_above_hull_meV_per_atom": 54, "magnetic_order": "none"}, "run_times": {"this_property": ["Our DFT code, r²SCAN+rVV10 single point with Bader charges (6 atoms, 672 k-points): 10 s on 16 vCPUs (AMD EPYC)."]}}